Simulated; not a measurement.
{"formula": "ZnWO4", "space_group": "P2/c", "property": "relaxed structure and ground state", "method": {"name": "r²SCAN", "program": "ABINIT 10.8.3", "in_general": "The crystal is relaxed with density functional theory in ABINIT, a plane-wave PAW code, using r²SCAN, a meta-GGA functional, with spin. DFT starts from a learned potential's guess (PET-MAD or PET-OMat) where that lies near the starting structure, and from the starting structure too where the guess goes far. A few collinear magnetic orders are tried wherever a moment survives, and the relaxation keeps the starting symmetry unless such an order lowers it. All this is at 0 K, for perfectly ordered crystals, without zero-point energy, spin–orbit coupling, a Hubbard U or long-range dispersion forces. ABINIT's PAW files are the JTH set, which was made with PBE.", "caveats": ["With this program's PAW files, the formation energies of some oxides, nitrides and fluorides lay 0.04 to 0.07 eV per atom from another program's in tests."]}, "values": {"volume_Å3_per_atom": 10.98, "density_g_per_cm3": 7.9, "formation_energy_eV_per_atom": -2.123, "band_gap_eV": 3.26, "least_direct_gap_eV": 3.3, "magnetic_order": "none"}, "structure": {"cell": {"a": 4.677, "b": 5.726, "c": 4.919, "beta": 90.53}, "sites": [["Zn", "2e", 0, 0.1787, 0.25], ["W", "2f", 0.5, 0.6828, 0.25], ["O", "4g", 0.2434, 0.1237, 0.5972], ["O", "4g", 0.2832, 0.3937, 0.0639]], "relaxed_in": "r²SCAN", "starting_structure": "a measured one from the Crystallography Open Database", "before_relaxation": {"space_group": "P2/c", "cell": {"a": 4.699, "b": 5.729, "c": 4.937, "beta": 90.61}, "sites": [["Zn", "2e", 0, 0.184, 0.25], ["W", "2f", 0.5, 0.6826, 0.25], ["O", "4g", 0.2435, 0.1223, 0.6004], ["O", "4g", 0.2831, 0.3949, 0.0637]]}}, "measured": ["Measured at 293 K: a = 4.699 Å, b = 5.729 Å, c = 4.937 Å and β = 90.61° (Acta Chemica Scandinavica, 1999; COD 1520641). The relaxed volume is 0.9% smaller. In the measured cell, the relaxed fractional coordinates put every atom within 0.03 Å of its measured place."], "notes_on_the_results": {"notes": ["Relaxed ZnWO₄: space group P2/c, 12 atoms in the primitive cell, 10.98 Å³ per atom, 7.90 g/cm³", "Neighbours: Zn has 6 O (2 at 2.03, 2 at 2.07 and 2 at 2.21 Å) [ZnO₆ octahedron, angles 77 to 105°]. W has 6 O (2 at 1.79, 2 at 1.91 and 2 at 2.14 Å) [WO₆ octahedron, uneven bonds, angles 74 to 104°]. O1 has 1 W at 1.79 Å and 2 Zn at 2.07 and 2.21 Å. O2 has 2 W at 1.91 and 2.14 Å and 1 Zn at 2.03 Å. The shortest Zn–Zn distance is 3.20 Å, W–W 3.23 Å and Zn–W 3.47 Å.", "Formation energy: −2.123 eV per atom, from hcp Zn (space group P6_3/mmc), bcc W (space group Im-3m) and O₂ molecules.", "Magnetism: no moments survive from a start with parallel spins.", "Band gap (r²SCAN): 3.26 eV, indirect, from a point near k = (0.01, 0.17, 0.28) to the zone-boundary point k = (0, 0.5, 0). The least direct gap is 3.30 eV, at the zone-boundary point k = (0, 0.5, 0). Here k is in the reciprocal axes of the conventional cell."]}, "run_times": {"this_calculation": ["ABINIT, r²SCAN single point, 2 runs (12 atoms): 2.0 min (36 k-points, spin-polarised, light settings) and 3.8 min (144 k-points) on 16 vCPUs (AMD EPYC).", "The learned potential PET-OMat, finite-difference Hessian to precondition DFT's relaxation (12 atoms): 12 s on 4 vCPUs (AMD EPYC).", "ABINIT, r²SCAN relaxation (12 atoms, 36 k-points, 3 steps): 2.2 min on 16 vCPUs (AMD EPYC).", "ABINIT, r²SCAN single point with band energies (12 atoms, 72 k-points, bands at 204 k-points): 4.9 min on 16 vCPUs (AMD EPYC).", "Together these used 3.4 vCPU-hours."]}}